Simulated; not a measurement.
{"formula": "CrRh5Cu2", "space_group": "I4/mmm", "property": "relaxed structure and formation energy", "method": {"name": "r²SCAN", "program": "dft", "known_error": "On magnetic metals in our tests, it missed measured formation enthalpies by 0.08 eV per atom and volumes by 2% on average. Its competing phases and elements may have used any of our builds. Put on one zero, their energies agreed within 0.13 meV per atom in nine of ten, but about one magnetic run in fifty ended in another state."}, "notes": ["A learned potential took the relaxation's first steps, and DFT finished it. No distortion of lower symmetry was looked for, except any that an order of spins or orbitals brings, so the crystal may be unstable against one.", "The hull is built from a list of measured and predicted phases of these elements, in the same method. Most of those were relaxed by a learned potential and then loosely by DFT, which in a few left the potential's cell as it was.", "In our tests the cohesive energies of 22 transition metals missed by 0.4 eV per atom on average, and a compound carries its elements' errors in proportion.", "The states at the Fermi level are averaged over about 0.1 eV.", "A label such as Rh1 counts that element's sites, in the structure's order.", "The formation energy is relative to antiferromagnetic bcc Cr, fcc Rh and fcc Cu.", "Our list of phases has no other structure of this formula, so none was compared.", "r²SCAN puts the magnetic metals Cr, Fe and Co too low in energy beside many of their compounds, so one that has been made can seem unstable, most of all where that element is among its competing phases. In our tests, the formation energies of CoSb, Co₂P, Zr₂Co, HfCo₂, FeGe, FeSi and Cr₃Si lay about 0.1 to 0.2 eV per atom above measured ones, but those of Pt's alloys with Cr or Fe (CrPt₃, FePt, FePt₃ and Fe₃Pt) lay about as far below.", "r²SCAN can give a metal moments that are too large, or that the real one lacks, and can choose the wrong order."], "structure": {"cell": {"a": 3.801, "c": 14.543}, "sites": [["Cr", "2a", 0, 0, 0], ["Rh", "2b", 0, 0, 0.5], ["Rh", "8g", 0, 0.5, 0.126], ["Cu", "4e", 0, 0, 0.2503]], "relaxed_in": "r²SCAN", "before_relaxation": {"source": "a calculated one from the Alexandria database", "space_group": "I4/mmm", "cell": {"a": 3.835, "c": 14.679}, "sites": [["Cr", "2a", 0, 0, 0], ["Rh", "2b", 0, 0, 0.5], ["Rh", "8g", 0, 0.5, 0.1241], ["Cu", "4e", 0, 0, 0.2507]]}}, "values": {"formation_energy_eV_per_atom": -0.039, "energy_above_hull_meV_per_atom": 38, "cohesive_energy_eV_per_atom": 4.85, "band_gap_eV": 0.0, "states_at_fermi_level_per_eV_per_atom": 0.86, "unenhanced_sommerfeld_coefficient_mJ_per_K2_per_mol_of_atoms": 2.02, "density_g_per_cm3": 10.96, "volume_Å3_per_atom": 13.13, "magnetic_order": "ferromagnetic", "kind_of_order_is_decided_in_this_method": true, "net_moment_μB_per_formula_unit": 1.22, "dimensions_of_bonding": 3, "is_polar": false, "nearest_neighbours_Å": {"Rh–Cu": 2.62, "Cr–Rh": 2.64, "Rh–Rh": 2.64}, "neighbours": {"Cr": "12 Rh (8 at 2.64 and 4 at 2.69 Å) [cuboctahedron]", "Rh1": "8 Rh at 2.64 Å and 4 Cr at 2.69 Å [cuboctahedron]", "Rh2": "4 Cu at 2.62 Å, 2 Cr at 2.64 Å and 6 Rh (2 at 2.64 and 4 at 2.69 Å) [cuboctahedron]", "Cu": "8 Rh at 2.62 Å and 4 Cu at 2.69 Å [cuboctahedron]"}, "shortest_distances_of_other_pairs_Å": {"Cr–Cu": 3.64, "Cr–Cr": 3.8}, "lowest_mixture_of_other_formulas": [{"formula": "CrRh3", "space_group": "Pm-3m", "share_of_atoms": 0.5, "formation_energy_eV_per_atom": -0.155, "structure_is_from": "the Materials Project"}, {"formula": "Cu", "share_of_atoms": 0.25}, {"formula": "Rh", "share_of_atoms": 0.25}], "energy_above_that_mixture_meV_per_atom": 38}, "run_times": {"relaxation_and_ground_state": ["The learned potential PET-OMat, first guess at the structure, which DFT may not use (8 atoms): 11 s on 4 vCPUs (AMD EPYC).", "r²SCAN single point, 6 runs: from 8 s (8 atoms, 400 k-points, light settings) to 25 s (8 atoms, 972 k-points, spin-polarised) on 4 vCPUs (AMD EPYC), summing to 91 s.", "r²SCAN single point, 4 runs (spin-polarised): from 13 s (16 atoms, 200 k-points, light settings) to 29 s (16 atoms, 480 k-points) on 16 vCPUs (AMD EPYC), summing to 84 s.", "r²SCAN relaxation, 2 runs (spin-polarised): 14 s (8 atoms, 400 k-points, 6 steps) and 24 s (16 atoms, 200 k-points, 4 steps) on 16 vCPUs (AMD EPYC).", "r²SCAN single point with band energies (8 atoms, 972 k-points, bands at 184 k-points, spin-polarised): 17 s on 16 vCPUs (AMD EPYC).", "Together these used 44 vCPU-minutes."]}}